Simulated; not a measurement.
{"formula": "Mg5Sn2", "space_group": "Cmcm", "property": "optical response and colour of a metal", "method": {"name": "r²SCAN", "program": "dft", "known_error": "In our tests on 21 metals, its reflectance near 633 nm missed the measured one by 4 percentage points in the median, but by 19 to 28 in copper, TiN and AuAl₂, and in an earlier test by 38 in VN."}, "notes": ["The spectrum is that of independent particles, without local fields or spin–orbit coupling. The free electrons' damping isn't calculated, but taken as 0.1 eV. The transitions between bands are smeared by 0.1 eV, and their lifetimes, which would smooth peaks and dips, are left out.", "A reflectance is a flat surface's at normal incidence, and the colour is that of its mirror reflection in daylight. They and ε are means over polarisations. The film is free-standing and has that mean ε, and the sunlight is AM1.5G. The sphere is far smaller than the wavelength, and a value for a range is a mean over photon energy.", "The lowest plasmon is taken as the first energy at which ε₁ rises through zero with an ε₂ under 2, or under 5 if that zero is sharp. The strongest peak of energy loss can lie far higher. Over 8 eV ε₁ often grazes zero, so the plasmon can be many eV wide, and another zero could have counted. Its energy hasn't been tested against measurement."], "structure": {"cell": {"a": 4.418, "b": 34.01, "c": 4.428}, "sites": [["Mg", "4c", 0, 0.0341, 0.25], ["Mg", "4c", 0, 0.25, 0.25], ["Mg", "4c", 0, 0.4645, 0.25], ["Mg", "4c", 0, 0.677, 0.25], ["Mg", "4c", 0, 0.8922, 0.25], ["Sn", "4c", 0, 0.5927, 0.25], ["Sn", "4c", 0, 0.807, 0.25]], "relaxed_in": "r²SCAN", "starting_structure": "a calculated one from the Alexandria database"}, "values": {"unscreened_plasma_energy_of_free_electrons_eV": 4.26, "least_unscreened_plasma_energy_over_polarisations_eV": 2.57, "polarisation_of_plasmon_and_onset": "along c", "lowest_plasmon_eV": 12.28, "interband_onset_eV": null, "reflectance_percent": {"450 nm": 71, "550 nm": 67, "633 nm": 64, "650 nm": 63}, "permittivity_at_633_nm": {"ε1": -0.09, "ε2": 40}, "interband_ε2": {"0.5 eV": 46, "0.75 eV": 27, "1 eV": 27, "1.25 eV": 28, "1.5 eV": 28, "2 eV": 40, "3 eV": 13, "5 eV": 2.8}, "plasmonic_quality_−ε1/ε2_at_633_nm": 0.0, "colour_CIELAB": {"L*": 85, "a*": 0, "b*": -3, "C*": 3}, "sunlight_absorbed_by_an_opaque_piece_percent": 37, "daylight_through_a_10_nm_film_percent": 12, "width_of_hyperbolic_range_eV": 0.0, "absorption_of_a_small_sphere_in_water_um2_per_um3": {"400 to 700 nm": 9.6, "700 to 1350 nm": 4.3}, "mean_interband_ε2_from_800_to_2500_nm": 29}, "ground_state": {"method": "r²SCAN", "program": "dft", "energy_above_hull_meV_per_atom": 85, "magnetic_order": "none"}, "notes_on_the_results": {"notes": ["The free electrons' plasma energy is 4.26 eV (4.8 along a, 2.6 along b and 5.0 along c). The plasmon is given for light polarised along c, where the crystal conducts best. That polarisation's ε₁ first rises through zero at 1.09 eV, but with an ε₂ of 19 that is too damped to count as a plasmon. The lowest zero that is sharp, or has little loss, is the plasmon at 12.28 eV.", "Up to 8 eV, the mean ε₂ of the transitions between bands has a local peak of 40 at 1.9 eV. For light polarised along c, the ε₂ of the transitions between bands is already over 1 at 0.3 eV, the lowest energy that is looked at, so no onset is given. A clear window, in which it stays under 1 just above the plasmon, is looked for only where the plasmon lies under 5 eV.", "At 633 nm, by axis, ε is 0.20 + 39i along a, −2.7 + 48i along b and 2.2 + 34i along c. Depending on the polarisation, it reflects 64% along a, 67% along b and 61% along c, a contrast of 6 points.", "The absorption of a small sphere of it in water has no strong, clear peak between 0.5 and 5 eV, but rises to 104 μm² per μm³ by 5 eV. The sphere's plasmon needs ε₁ near −3.5 and a small ε₂.", "From 0.74 eV to 1.09 eV, ε₁ is negative for one polarisation and positive for another, and that is the widest of several such stretches. But to count as hyperbolic it has to be larger in size than ε₂ in both, and no such range is 0.05 eV wide. Within that stretch it comes nearest at 0.92 eV, where ε is −2.2 + 32i along a, 17 + 32i along b and −13 + 21i along c."]}, "run_times": {"this_property": ["r²SCAN single point with independent-particle optics (14 atoms, 200 k-points, 175 bands, k·p interpolation between the k-points): 9.0 min on 4 vCPUs (Intel Xeon)."]}}